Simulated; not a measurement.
{"formula": "Rb2BiWO4(PO4)", "space_group": "Ibca", "property": "electronic permittivity and Born charges", "method": {"name": "HSE06 perturbation theory, with the ions held, on the structure from r²SCAN", "program": "dft", "known_error": "In our tests of HSE06 on 19 crystals without moments, the electronic permittivity was typically 2% from the measured one, and at worst 35% too low."}, "notes": ["The indices and the reflectance, at normal incidence, hold well below the gap and above the vibrations, and the polarisability is by Clausius and Mossotti's relation. A single permittivity is a mean over directions, and the single index and the reflectance follow from the mean electronic permittivity. The principal indices are listed lowest first, and the birefringence is their spread.", "Tensors have x along a and y in the plane of a and b, and a Born tensor is that of the atom at its site's listed position, with a row for each direction of the field. An element's sites are numbered in the structure's order.", "The structure's stability wasn't tested in HSE06.", "The values leave out spin–orbit coupling.", "The remaining notes are on the crystal's structure and ground state.", "With spin–orbit coupling a gap in r²SCAN is usually too narrow, so it needn't be nearer the real one than the gap without."], "caution": "Some of these results are doubtful; see the notes after them.", "values": {"electronic_permittivity": 2.92, "refractive_index": 1.71, "principal_refractive_indices": [1.676, 1.716, 1.734], "birefringence": 0.058, "reflectance_below_the_gap": 0.068, "electronic_polarisability_Å3_per_formula_unit": 21.3, "electronic_permittivity_tensor": [[2.95, 0, 0], [0, 3.01, 0], [0, 0, 2.81]], "born_charges_e": [{"site": "Rb", "mean": 1.31, "tensor": [[1.25, 0.02, 0.03], [0.02, 1.23, 0.13], [-0.07, 0.16, 1.45]]}, {"site": "Bi", "mean": 4.87, "tensor": [[5.22, 0, 0.95], [0, 5.46, 0], [0.24, 0, 3.92]]}, {"site": "W", "mean": 3.77, "tensor": [[3.93, -0.06, 0], [-0.15, 3.4, 0], [0, 0, 3.97]]}, {"site": "P", "mean": 3.46, "tensor": [[3.55, 0, -0.23], [0, 4.81, 0], [-0.04, 0, 2.01]]}, {"site": "O1", "mean": -1.51, "tensor": [[-0.87, 0.33, 0.2], [0.34, -1.9, -0.79], [0.28, -1.14, -1.75]]}, {"site": "O2", "mean": -2.24, "tensor": [[-3.45, 0.54, 0.06], [0.57, -2.49, 0.01], [0.05, 0.02, -0.78]]}, {"site": "O3", "mean": -1.83, "tensor": [[-2.16, 0.54, -1.39], [0.54, -0.94, 0.67], [-1.21, 0.56, -2.38]]}, {"site": "O4", "mean": -1.79, "tensor": [[-1.13, 0.15, 0.05], [0.1, -2.74, -0.25], [0.08, 0.11, -1.5]]}]}, "structure": {"cell": {"a": 7.1, "b": 12.523, "c": 20.531}, "sites": [["Rb", "16f", 0.0342, 0.082, 0.1575], ["Bi", "8d", 0.25, 0.3319, 0], ["W", "8e", 0, 0.25, 0.3371], ["P", "8d", 0.25, 0.073, 0], ["O", "16f", 0.0618, 0.1392, 0.7881], ["O", "16f", 0.0813, 0.15, 0.0099], ["O", "16f", 0.2017, 0.2166, 0.3859], ["O", "16f", 0.2245, 0.0007, 0.5593]], "relaxed_in": "r²SCAN", "starting_structure": "a calculated one from the Materials Project"}, "ground_state": {"method": "r²SCAN", "program": "dft", "energy_above_hull_meV_per_atom": 0, "magnetic_order": "none"}, "notes_on_the_results": {"notes": ["Those differ slightly, which adds to the error of any difference between the runs, and can by itself fail a check.", "The field's k-mesh was a little too coarse. So HSE06's response is corrected by two thirds of the change that r²SCAN shows from that mesh to a converged one, since HSE06's electronic permittivity changed by about that share in our tests. Uncorrected, the mean electronic permittivity is 2.91.", "The remaining notes are on the crystal's structure and ground state.", "The ground state's band edges weren't searched for again with spin–orbit coupling, so its gap with that may be too wide.", "Without spin–orbit coupling, a wide gap in r²SCAN of an oxide of Bi is typically within about 10% of the measured edge of absorption."]}, "run_times": {"this_property": ["HSE06 single point (52 atoms, 4 k-points): 30 s on 16 vCPUs (Intel Xeon).", "HSE06 DFPT permittivity and Born charges with their ground state (52 atoms, 4 k-points): 30 min on 32 vCPUs (Intel Xeon).", "r²SCAN DFPT permittivity and Born charges with their ground state (52 atoms, 4 k-points): 3.0 min on 16 vCPUs (AMD EPYC).", "r²SCAN DFPT permittivity and Born charges with their ground state (52 atoms, 16 k-points, further k-points of its own for the field's response): 1.7 min on 16 vCPUs (Intel Xeon).", "Together these used 17 vCPU-hours."]}}